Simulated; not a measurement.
{"formula": "PbBr2", "space_group": "Pnma", "property": "an insulator's quasiparticle gap, as photoemission measures it", "method": {"name": "G₀W₀, starting from the crystal as relaxed in r²SCAN+rVV10", "program": "dft", "settings": {"start": "r²SCAN"}, "as_run": ["G₀W₀ from r²SCAN, by the DFT code, on the structure that r²SCAN+rVV10 relaxed in the DFT code, with the screening's full dependence on frequency and without spin–orbit coupling or phonons."], "by_quantity": ["band gap, least direct gap: G₀W₀ from r²SCAN"], "in_general": "One step of many-body perturbation theory corrects a starting functional's band edges for screened exchange and correlation. Excitons, phonons and spin–orbit coupling, which usually lower absorption edges, are left out. Started from r²SCAN it averaged 0.1 eV above 24 simple solids' measured gaps, and started from HSE06 0.3, scattering by 0.2. From r²SCAN, shallow filled d levels left gaps too narrow, by 1.4 eV in CuCl and 0.5 in ZnO, probably partly because our basis is incomplete. The DFT code calculates the quasiparticle levels. Our own scripts extrapolate them in plane waves and k-points, interpolate the corrections onto the crystal's denser bands, and for heavy atoms may estimate spin–orbit coupling from its effect in r²SCAN."}, "notes": ["G₀W₀ from r²SCAN, by the DFT code, on the structure that r²SCAN+rVV10 relaxed in the DFT code, with the screening's full dependence on frequency and without spin–orbit coupling or phonons."], "caution": "Some of these results are doubtful; see the notes after them.", "structure": {"cell": {"a": 8.004, "b": 4.725, "c": 9.58}, "sites": [["Pb", "4c", 0.2344, 0.25, 0.0895], ["Br", "4c", 0.0172, 0.25, 0.8384], ["Br", "4c", 0.1419, 0.25, 0.4206]], "relaxed_in": "r²SCAN+rVV10", "starting_structure": "a measured one from the Crystallography Open Database"}, "values": {"band_gap_by_G₀W₀_from_r²SCAN_in_eV": 4.66, "least_direct_gap_by_G₀W₀_from_r²SCAN_in_eV": 4.8, "excess_of_the_least_direct_gap_over_the_band_gap_by_G₀W₀_from_r²SCAN_in_eV": 0.14}, "notes_on_the_results": {"notes": ["Band gap by G₀W₀: 4.66 eV, indirect, from a point near k = (0.39, 0.45, 0.03) to a point near k = (0.37, 0, 0.41). The least direct gap is 4.80 eV, at a point near k = (0.37, 0, 0.37). Here k is in the reciprocal axes of the conventional cell.", "In r²SCAN without rVV10, G₀W₀'s two edge states lie 3.58 eV apart. With bare exact exchange in place of r²SCAN's exchange and correlation they would lie 10.0 eV apart, so screening takes back 5.4 eV. The quasiparticles' weights Z are 0.77 at the top and 0.81 at the bottom.", "Convergence: 16 k-points, with the screening and the empty bands cut off at 100 eV, give an unconverged 4.41 eV. Extrapolating the mesh, from 8 and 16 points, changes that by −0.03 eV. Extrapolating the basis, by runs with harder PAW files and cutoffs of up to 260 eV on a coarser mesh, and by a remainder that is fitted to higher cutoffs in small cells, changes it by +0.29 eV. An edge lies between the mesh's points, where the correction is interpolated. The numerical error is about ±0.07 eV, mostly from the basis.", "Spin–orbit coupling narrows r²SCAN's gap by 0.67 eV. Its effect varies with k, and applied point by point it would leave G₀W₀ with about 4.02 eV."], "on_the_method": {"caveats": ["An edge lies between the mesh's points, where the correction is interpolated. The numerical error is about ±0.07 eV, mostly from the basis."], "uncertainty_of_the_calculation": {"band gap": "0.07 eV"}}}, "run_times": {"this_calculation": ["G₀W₀@r²SCAN quasiparticle energies with their ground state, 4 runs (12 atoms): from 10 s (2 k-points, 879 bands, 100 eV screening cutoff) to 44 s (2 k-points, 1,856 bands, 165 eV screening cutoff) on 4 vCPUs (AMD EPYC), summing to 98 s.", "G₀W₀@r²SCAN quasiparticle energies with their ground state, 2 runs (12 atoms): 22 s (16 k-points, 879 bands, 100 eV screening cutoff) and 1.8 min (2 k-points, 3,561 bands, 260 eV screening cutoff) on 16 vCPUs.", "r²SCAN+rVV10 single point with band energies, 2 runs (12 atoms, 45 k-points): 5 s (bands at 2 k-points) and 5 s (bands at 4 k-points) on 4 vCPUs (AMD EPYC).", "r²SCAN single point, 2 runs (12 atoms): 5 s (45 k-points) and 7 s (108 k-points) on 4 vCPUs (AMD EPYC).", "r²SCAN single point with band energies, 3 runs (12 atoms, 45 k-points): from 5 s (bands at 56 k-points) to 9 s (bands at 77 k-points) on 16 vCPUs, summing to 21 s.", "r²SCAN single point with band energies, 2 runs (12 atoms, 45 k-points): 5 s (bands at 3 k-points) and 9 s (bands at 30 k-points) on 4 vCPUs (AMD EPYC).", "r²SCAN+SOC single point with band energies (12 atoms, 45 k-points, with a search for the band edges over many further k-points): 12 s on 16 vCPUs (AMD EPYC).", "Together these used 52 vCPU-minutes."]}}